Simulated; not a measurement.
{"formula": "La2Al", "space_group": "Pnma", "property": "relaxed structure and formation energy", "method": {"name": "r²SCAN", "program": "dft", "known_error": "On alloys and other crystals with few anions or none in our tests, it missed measured formation enthalpies by 0.05 eV per atom and volumes by 1.5% on average. Its competing phases and elements may have used any of our builds. Put on one zero, their energies agreed within 0.13 meV per atom in nine of ten, but about one magnetic run in fifty ended in another state."}, "notes": ["The hull is built from a list of measured and predicted phases of these elements, in the same method. Most of those were relaxed by a learned potential and then loosely by DFT, which in a few left the potential's cell as it was.", "The states at the Fermi level are averaged over about 0.1 eV.", "A label such as La1 counts that element's sites, in the structure's order.", "The formation energy is relative to double hcp La and fcc Al."], "structure": {"cell": {"a": 6.887, "b": 5.393, "c": 9.941}, "sites": [["La", "4c", 0.0037, 0.25, 0.1952], ["La", "4c", 0.2118, 0.25, 0.581], ["Al", "4c", 0.2242, 0.25, 0.9019]], "relaxed_in": "r²SCAN", "before_relaxation": {"source": "a calculated one from the Alexandria database", "space_group": "Pnma", "cell": {"a": 6.857, "b": 5.37, "c": 9.968}, "sites": [["La", "4c", 0.0114, 0.25, 0.1971], ["La", "4c", 0.2019, 0.25, 0.5799], ["Al", "4c", 0.218, 0.25, 0.9003]]}}, "values": {"formation_energy_eV_per_atom": -0.312, "energy_above_hull_meV_per_atom": 16, "cohesive_energy_eV_per_atom": 4.13, "band_gap_eV": 0.0, "states_at_fermi_level_per_eV_per_atom": 0.76, "unenhanced_sommerfeld_coefficient_mJ_per_K2_per_mol_of_atoms": 1.78, "density_g_per_cm3": 5.48, "volume_Å3_per_atom": 30.77, "magnetic_order": "none", "dimensions_of_bonding": 3, "is_polar": false, "nearest_neighbours_Å": {"La–Al": 3.19}, "neighbours": {"La1": "5 Al (2 at 3.27, 1 at 3.29 and 2 at 3.87 Å) and 8 La at 3.40 to 4.09 Å", "La2": "5 Al at 3.19 to 3.53 Å and 6 La at 3.40 to 4.09 Å", "Al": "10 La at 3.19 to 3.87 Å"}, "lowest_mixture_of_other_formulas": [{"formula": "La3Al", "space_group": "P6_3/mmc", "share_of_atoms": 0.667, "formation_energy_eV_per_atom": -0.259, "structure_is_from": "the Materials Project"}, {"formula": "LaAl", "space_group": "Cmcm", "share_of_atoms": 0.333, "formation_energy_eV_per_atom": -0.466, "structure_is_from": "the Materials Project"}], "energy_above_that_mixture_meV_per_atom": 16}, "notes_on_the_results": {"notes": ["DFT reaches this structure both by itself and after a learned potential has taken the relaxation's first steps. No distortion of lower symmetry was looked for, except any that an order of spins or orbitals brings, so the crystal may be unstable against one.", "An estimate puts this formula's other structure higher. It rests on a stored DFT result in the DFT code's r²SCAN+rVV10, shifted by a fit to the scale of the DFT code's r²SCAN. Only the shift depends on a structure that a learned potential relaxed.", "No lower state came from starting with parallel or opposed spins. The first, coarse run had moments, which died in the relaxation."]}, "run_times": {"relaxation_and_ground_state": ["The learned potential PET-MAD, first guess at the structure, which DFT may not use (12 atoms): 14 s on 4 vCPUs (Intel Xeon).", "r²SCAN single point, 12 runs (12 atoms): from 11 s (96 k-points, light settings) to 54 s (96 k-points, spin-polarised, light settings) on 4 vCPUs (AMD EPYC), summing to 7.2 min.", "r²SCAN single point, 5 runs: from 11 s (12 atoms, 240 k-points) to 35 s (24 atoms, 48 k-points, spin-polarised, light settings) on 16 vCPUs (AMD EPYC), summing to 96 s.", "r²SCAN relaxation, 3 runs (12 atoms): from 9 s (54 k-points, 6 steps) to 33 s (120 k-points, spin-polarised, 8 steps) on 16 vCPUs (AMD EPYC), summing to 60 s.", "r²SCAN single point with band energies (12 atoms, 120 k-points, bands at 138 k-points): 15 s on 16 vCPUs (AMD EPYC).", "Together these used 75 vCPU-minutes."]}}